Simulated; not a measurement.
{"formula": "Li2GeS3", "space_group": "Cmc2_1", "property": "spin–orbit splittings at the band edges", "method": {"name": "r²SCAN with spin–orbit coupling", "program": "dft", "known_error": "In our tests on 11 semiconductors with no atom heavier than tellurium, r²SCAN's split-off energies were typically 5% under the measured ones (in Carrier and Wei, arXiv:cond-mat/0403409), while its gaps are usually too narrow, and its spin splittings have had only one test against measurement (Sakano et al., arXiv:1205.3005)."}, "notes": ["The bands, and so the gap, were made self-consistent with spin–orbit coupling, with no atom moved.", "Coordinates of k are in the reciprocal axes of the conventional cell.", "The remaining notes are on the crystal's structure and ground state.", "The gap in r²SCAN is typically 20 to 30% too narrow, by our tests."], "caution": "The crystal's structure or ground state is in some doubt; see the notes after the results.", "values": {"r²SCAN_gap_without_the_coupling_eV": 2.82, "r²SCAN_gap_with_the_coupling_eV": 2.81, "valence_top_at": "Γ", "conduction_bottom_at": "near k = (0, 0.67, 0.31)", "valence_spin_splitting_meV": 0, "valence_spin_splitting_coefficient_α_eV_Å": 0.07, "conduction_spin_splitting_meV": 5}, "structure": {"cell": {"a": 11.752, "b": 6.793, "c": 6.142}, "sites": [["Li", "8b", 0.1667, 0.154, 0], ["Ge", "4a", 0, 0.3334, 0.4844], ["S", "4a", 0, 0.3495, 0.8617], ["S", "8b", 0.1563, 0.1886, 0.3904]], "relaxed_in": "r²SCAN", "starting_structure": "a calculated one, made by putting other elements into a structure from the Materials Project or the Crystallography Open Database and relaxing it with the learned potential PET-OMat"}, "ground_state": {"method": "r²SCAN", "program": "dft", "energy_above_hull_meV_per_atom": 0, "magnetic_order": "none"}, "notes_on_the_results": {"notes": ["Without the coupling, neither edge is a threefold level that lies clear of the other bands, so no split-off energy is given.", "Spins at the valence edge: the band's two branches lie within 1 meV of each other. Near Γ they part by 2αk, with a linear coefficient α of 0.07 eV Å along [0 1 0] and next to nothing across it. The spins keep mostly to one axis, along [1 0 0]. Their component along it makes up 96% of their squared length, with each direction of k weighted by its splitting squared. Rashba's pattern makes up 30% of the spins' squared length, with the same weights.", "Spins at the conduction edge: the band's two branches lie 5.4 meV apart. The edge is a valley away from the k-points at which time reversal makes them meet, so it has no linear coefficient.", "The remaining notes are on the crystal's structure and ground state.", "Learned potentials relaxed some other structures of this formula and put them higher, and DFT didn't calculate them, so one may still be lower."]}, "run_times": {"this_property": ["r²SCAN+SOC single point with band energies (12 atoms, 48 k-points, with a search for the band edges over many further k-points): 32 s on 16 vCPUs (Intel Xeon)."]}}